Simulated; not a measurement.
{"formula": "MgNiF6", "space_group": "R-3m", "property": "electric field gradients and quadrupole couplings", "method": {"name": "r²SCAN+U+rVV10 (U = 2.4 eV on Ni)", "program": "our DFT code", "known_error": "In our tests on 74 crystals, none a known magnet or with a U, 83 quadrupole couplings lay typically 10% from the measured ones, but small ones can be far off, and in four salts with nearly degenerate d orbitals Fe's Mössbauer splittings were mostly 1.6 to 3 times too large."}, "notes": ["The gradients are for atoms at rest. Vzz is the tensor's principal value of largest size. A coupling is the size of eQVzz/h, for the isotope's tabulated quadrupole moment Q (Stone, IAEA, INDC(NDS)-0833, 2021).", "The gradient at Ni is less sure than the known error says. In our repeats of gradients over 0.3 × 10²¹ V/m² that passed our other checks, our DFT code's and VASP's sizes differed by over a quarter at 17 of 48 sites of Ni and 12 of 44 of Ir, against 4% of all others.", "The remaining notes are on the crystal's structure and ground state.", "In a compound of low-spin Fe, Co or Ni without moments, the gap in r²SCAN+U+rVV10 can be too wide as well as too narrow."], "caution": "The crystal's structure or ground state is in some doubt; see the notes after the results.", "values": {"sites": {"Mg": {"Vzz_1e21_V_per_m2": -1.74, "asymmetry": 0.0, "Vzz_axis": "along c", "isotope": "25Mg", "quadrupole_coupling_size_MHz": 8.35, "highest_NQR_line_MHz": 2.51}, "Ni": {"Vzz_1e21_V_per_m2": 2.17, "asymmetry": 0.0, "isotope": "61Ni", "quadrupole_coupling_size_MHz": 8.48, "highest_NQR_line_MHz": 4.24}, "F": {"Vzz_1e21_V_per_m2": 20.8, "asymmetry": 0.32}}}, "structure": {"cell": {"a": 8.431, "c": 5.238}, "sites": [["Mg", "3a", 0, 0, 0], ["Ni", "3b", 0, 0, 0.5], ["F", "18h", 0.0944, 0.9056, 0.7141]], "relaxed_in": "r²SCAN+U+rVV10 (U = 2.4 eV on Ni)", "starting_structure": "a guess, made by putting other elements into another crystal's structure, and relaxing or resizing it with learned potentials"}, "ground_state": {"method": "r²SCAN+U+rVV10", "program": "our DFT code", "energy_above_hull_meV_per_atom": 149, "magnetic_order": "none"}, "notes_on_the_results": {"notes": ["The remaining notes are on the crystal's structure and ground state.", "The crystal lies 149 meV per atom above another structure of this formula, one from the Materials Project in space group R-3."]}, "run_times": {"this_property": ["Our DFT code, r²SCAN+U+rVV10 single point with electric field gradients (8 atoms, 7×7×7 k-mesh): 19 s on 4 vCPUs (Intel Xeon)."]}}